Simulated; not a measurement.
{"what": "Modifying a surface, as before an etch: added O, on bare InP(110)", "coverage": "24 O atoms in the cell, which is 16.3 per nm², or 4 for each (1×1) cell of the unreconstructed face", "series": "The coverage changes, through 1, 3, 6, 12, 18, 24 and 36 in the cell.", "method": "Plane-wave PAW DFT in our DFT code, with a smooth cutoff centred on 570 eV, a Γ-centred 3×3 mesh, a dipole correction, and Gaussian smearing of 0.02 eV, extrapolated to zero. Slabs and gases were relaxed in r²SCAN+rVV10. RPBE, rev-vdW-DF2 and HSE06 are single points on the r²SCAN+rVV10 structures and lattice, and of those only rev-vdW-DF2 has dispersion. The cell keeps the untreated lattice, so a modified layer can be strained. Energies have no zero-point, thermal or spin–orbit terms, and none is a barrier. Each slab's energy had a search for lower electronic states, spin-polarised ones included (a lighter one in HSE06). Each gas is the lowest of a few shapes, in each functional's own lowest spin, which needn't be the measured ground state.", "starting_surface": "In₃₀P₃₀, over 147.0 Å². The slab was cut from the bulk crystal, with 5 atomic layers and a bare, relaxed back. The lowest 2 are held.", "search": "Basin hopping with short anneals, on the learned potentials PET-MAD-XS and PET-MAD-S (1.6), which have no spin, tried 15,338 structures, with the added atoms on the surface, in its bonds and beneath it. From the lowest, 200 more were tried on another learned potential. The lowest structures on like materials, at a neighbouring coverage (after a further search) and with other added elements were also tried here, first on a learned potential. The surface's own atoms could move, but none was added or lost. A structure didn't count if a molecule had come off, if two like added atoms had bonded, if one lay among the held atoms, or if it stood over 6 Å above the starting top. DFT calculated 20 of them and relaxed 10, with PET-MAD-S choosing the optimiser's steps. The lowest in this cell needn't be the real surface's form, nor one that it can reach.", "known_errors": "This kind's check against measurements passed for structures, and missed for energies and levels. In r²SCAN+rVV10, 25 bond lengths of adatoms on metals, Si and Ge were off by a mean 1.3% (0.03 Å), and the commonest site was right in all 30 layers, though for I on Ni(100) the lowest structure was a rebuilt one, and not the measured overlayer. It overbound H, O, Cl and I on metals by a mean 12% of the bond to the free atom (0.41 eV in 14 cases, against a mark of 8%), and by 28% in the four with a halogen. On those 14, rev-vdW-DF2 erred by 12% and RPBE by 5%. They take the lowest calculated coverage, which can be below the measured one. In r²SCAN+rVV10, eight changes of a work function, ionisation energy or electron affinity were off by a mean 38% (0.51 eV, against a mark of 25%), and 11 of 12 measured signs were right. The largest error was 87% (2.6 eV), for O on diamond, where the search found a rebuilt layer that the real surface needn't have. No binding energy was checked on a semiconductor. Against nine measured enthalpies of reactions among main-group gases, the bare electronic energies were off by a mean 2% (0.16 eV) in r²SCAN+rVV10, 8% in RPBE, 5% in rev-vdW-DF2 and 2% in HSE06. Against four of tungsten's fluorides, which also lack spin–orbit coupling, r²SCAN+rVV10 overbound by a mean 7% (0.9 eV). Removal energies haven't been checked against measurements, and aren't etch rates. They can jump by several eV between coverages, with how well the hole heals. Of about 1,600 whose remaining atoms another calculation also reached, a fifth were over 10% lower with the rest in its lowest known form. RPBE's removal energies can be far below the others'. In one test each on Si, TiN and HfO₂, relaxing the slabs in RPBE at its own volume raised them by 1, 5 and 19% (up to 0.65 eV), which closed under a fifth of that difference. A second search, twice as hard and from another seed, ended over 0.05 eV a cell above or below the first in 3 of 78 plain overlayers, and in 33 of 76 rebuilt layers. Those 33 differed by a median 3% of the mean reaction energy (0.04 eV), and four by over 10%. On the same structures and one k-point, VASP differed from our DFT code by a mean 0.7% in both 173 reaction energies (0.01 eV) and 100 removal energies (0.03 eV). Lower structures can still have been missed. A rebuilt layer's shift of levels depends on the structure that its search ended in, which all the methods share. In 76 such layers a second search moved it by a mean 22% (0.24 eV) in r²SCAN+rVV10, and by up to 2 eV, with a change of sign. It moved 78 plain overlayers' shifts by a mean 4%, and seven of those by 0.05 to 0.5 eV.", "lowest_structure_in_r²SCAN+rVV10": "Back bonds broken in the cell: 22. Added atoms that lie beneath a neighbour: 10. Atoms other than H, N, O, S and halogens that lie over 1.2 Å from the starting places that they best match: 4 In (up to 3.7 Å; 2 lifted by over 1.5 Å, and at most 2.1) and 4 P (up to 3.4 Å; 2 lifted by over 1.5 Å, and at most 1.9). With so many moved, another matching of the atoms could give far fewer broken and new bonds. New bonds among the surface's own atoms: 2 In–P.", "reaction_energies_eV (negative is downhill)": [{"reaction": "1/2 O₂(g) → O(surface)", "mean_from_the_starting_surface": {"r²SCAN+rVV10": -3.14, "RPBE": -2.55, "rev-vdW-DF2": -2.93, "HSE06": -2.94}, "methods_on_its_sign": "they agree", "mean_from_18_to_24_in_the_cell": {"r²SCAN+rVV10": -3.15, "RPBE": -2.4, "rev-vdW-DF2": -2.8, "HSE06": -2.9}}, {"reaction": "O(g) → O(surface)", "mean_from_the_starting_surface": {"r²SCAN+rVV10": -5.97, "RPBE": -5.45, "rev-vdW-DF2": -6.01, "HSE06": -5.65}, "methods_on_its_sign": "they agree"}, {"reaction": "H₂O(g) → O(surface) + H₂(g)", "mean_from_the_starting_surface": {"r²SCAN+rVV10": -0.65, "RPBE": -0.19, "rev-vdW-DF2": -0.51, "HSE06": -0.32}, "methods_on_its_sign": "they agree"}], "taking_off_an_atom": {"about": "The energy to take one atom of the surface into the gas, alone or with ligands from within 5 Å. PET-MAD-S ranked up to 12 unlike atoms that have enough within that reach, mostly with only their own and the nearest others, and DFT relaxed what the easiest of those left behind. That had no further search, so each value is an upper bound on its reaction's energy in this cell. A lone atom was taken from a modified site. Bonds and moves are net changes, since a like atom can drop into the hole. Only these products were tried.", "from_this_surface": [{"leaves_as": "In(g)", "its_unpaired_electrons_in_r²SCAN+rVV10": 1, "energy_eV": {"r²SCAN+rVV10": 7.22, "RPBE": 5.89, "rev-vdW-DF2": 6.73, "HSE06": 6.86}, "methods_on_the_sign": "they agree", "bonds_cut": {"In–P": 1, "In–O": 3}, "net_bonds_gained_by_the_rest": {"In–O": 2}, "atoms_tried": 3, "largest_move_of_the_rest_Å": 0.8}, {"leaves_as": "InO(g)", "its_unpaired_electrons_in_r²SCAN+rVV10": 1, "energy_eV": {"r²SCAN+rVV10": 8.13, "RPBE": 6.3, "rev-vdW-DF2": 7.31, "HSE06": 7.69}, "methods_on_the_sign": "they agree", "bonds_cut": {"In–O": 3, "P–O": 1}, "net_bonds_gained_by_the_rest": {"In–O": 3, "P–O": 1, "In–P": 1}, "its_ligands": "It had 1 of its 1 ligand already.", "atoms_tried": 3, "largest_move_of_the_rest_Å": 1.4}, {"leaves_as": "PO(g)", "its_unpaired_electrons_in_r²SCAN+rVV10": 1, "energy_eV": {"r²SCAN+rVV10": 6.14, "RPBE": 4.42, "rev-vdW-DF2": 5.11, "HSE06": 5.88}, "methods_on_the_sign": "they agree", "bonds_cut": {"In–P": 3, "In–O": 1, "P–O": 1}, "net_bonds_gained_by_the_rest": {"In–In": 2, "In–P": 1}, "its_ligands": "It had none of its 1 ligand, and took 1 from other atoms.", "atoms_tried": 4, "largest_move_of_the_rest_Å": 0.47, "doubts": ["Some of these results are doubtful; see the notes after them."], "notes_on_the_results": {"doubts": ["It has little or no gap in r²SCAN+rVV10, and the mesh was chosen for a slab with one."]}}], "from_the_starting_surface": [{"leaves_as": "In(g)", "its_unpaired_electrons_in_r²SCAN+rVV10": 1, "energy_eV": {"r²SCAN+rVV10": 5.54, "RPBE": 4.17, "rev-vdW-DF2": 4.62, "HSE06": 5.3}, "methods_on_the_sign": "they agree", "bonds_cut": {"In–P": 3}, "net_bonds_gained_by_the_rest": {"P–P": 2, "In–P": -2}, "atoms_tried": 2, "largest_move_of_the_rest_Å": 1.55, "with_the_rest_in_its_lowest_known_form": {"about": "Another calculation reached a lower structure of the remaining atoms, by taking InO off the surface with added O (1 in the cell). Getting there from this one may take several hops, which weren't calculated.", "energy_eV": {"r²SCAN+rVV10": 5.02, "RPBE": 3.9, "rev-vdW-DF2": 4.41, "HSE06": 4.75}}}]}, "the_modified_layer": {"about": "All in r²SCAN+rVV10, as means over each group. For the surface's own atoms, two numbers are the values before and after the modification. Bonds are judged by distance. A back bond joins two of the starting surface's atoms, other than H and terminal groups, and counts as broken once it's 25% longer or another atom has gone into it. ICOHP (more negative for a stronger covalent bond, and not a bond energy) and the bond order ICOBI come from our DFT code's own, still provisional projection, and compare only between bonds of the same elements. Bader's charges are left out where their basins are in doubt. Löwdin's depend on the projection, and show only trends.", "added_atoms": [{"atoms": "14 O, bonded to 1 In and 1 P", "height_over_those_Å": 0.82, "Bader_charge_e": -1.47, "Löwdin_charge_e": -0.75, "O–P": {"length_Å": 1.534, "ICOHP_eV": -11.43, "ICOBI": 0.93}, "O–In": {"length_Å": 2.078, "range_Å": [2.05, 2.12], "ICOHP_eV": -4.37, "ICOBI": 0.52}}, {"atoms": "8 O, bonded to 1 In and 1 P, with at least one of those over 0.6 Å above it", "height_over_those_Å": -0.21, "Bader_charge_e": -1.52, "Löwdin_charge_e": -0.8, "O–In": {"length_Å": 2.121, "range_Å": [2.07, 2.19], "ICOHP_eV": -3.99, "ICOBI": 0.47}, "O–P": {"length_Å": 1.555, "range_Å": [1.53, 1.59], "ICOHP_eV": -10.75, "ICOBI": 0.86}}, {"atoms": "2 O, bonded to 2 In and 1 P, with at least one of those over 0.6 Å above it", "height_over_those_Å": -0.14, "Bader_charge_e": -1.5, "Löwdin_charge_e": -0.77, "O–In": {"length_Å": 2.248, "ICOHP_eV": -2.9, "ICOBI": 0.35}, "O–P": {"length_Å": 1.603, "ICOHP_eV": -9.49, "ICOBI": 0.76}}], "lowest_and_highest_added_atom_over_the_starting_top_Å": [-1.28, 2.8], "mean_distance_to_the_nearest_like_added_atom_Å": {"O": 2.48}, "the_surface's_atoms": [{"atoms": "6 In, bonded to 1 O of the added atoms", "rise_Å": -0.26, "Bader_charge_e": [0.93, 1.15], "change_of_Löwdin_charge_e": 0.26, "back_bonds_an_atom": {"before": 4.0, "kept": 3.0, "broken": 1.0}, "kept_back_bonds": {"to": "P", "length_Å": [2.563, 2.54], "ICOHP_eV": [-4.35, -4.56], "ICOBI": [0.75, 0.798]}}, {"atoms": "4 In, bonded to 3 O of the added atoms", "rise_Å": 0.66, "Bader_charge_e": [0.87, 1.7], "change_of_Löwdin_charge_e": 0.65, "back_bonds_an_atom": {"before": 3.0, "kept": 0.5, "broken": 2.5, "new": {"P": 0.5}}, "kept_back_bonds": {"to": "P", "length_Å": [2.519, 2.466], "ICOHP_eV": [-4.55, -5.12], "ICOBI": [0.799, 0.865]}}, {"atoms": "2 lifted In, bonded to 4 O of the added atoms", "rise_Å": 2.12, "Bader_charge_e": [0.87, 2.04], "change_of_Löwdin_charge_e": 0.93, "back_bonds_an_atom": {"before": 3.0, "kept": 0.0, "broken": 3.0}}, {"atoms": "4 P, bonded to 4 O of the added atoms", "rise_Å": 0.13, "Bader_charge_e": [-0.82, 3.87], "change_of_Löwdin_charge_e": 2.46, "back_bonds_an_atom": {"before": 3.0, "kept": 0.0, "broken": 3.0}}, {"atoms": "2 lifted P, bonded to 4 O of the added atoms", "rise_Å": 1.92, "Bader_charge_e": [-0.82, 3.88], "change_of_Löwdin_charge_e": 2.48, "back_bonds_an_atom": {"before": 3.0, "kept": 0.0, "broken": 3.0}}], "broken_back_bonds_in_the_cell": 22}, "levels_eV": {"about": "The edges are the highest filled and lowest empty levels on the mesh, from the vacuum over the top face. The whole slab's are often states of its untreated back, so the upper half's take only levels with a third or more of their weight above about the starting slab's middle, and can jump by 1 eV or more as a level crosses that share. They are a thin slab's, which may be surface states, and aren't the bulk's ionisation energy or electron affinity.", "edges": {"r²SCAN+rVV10": {"before": {"whole_slab": [-5.41, -4.01], "upper_half": [-5.41, -4.01]}, "after": {"whole_slab": [-6.7, -5.27], "upper_half": [-7.01, -5.27]}}, "HSE06": {"before": {"whole_slab": [-5.6, -3.83], "upper_half": [-5.6, -3.83]}, "after": {"whole_slab": [-6.97, -5.14], "upper_half": [-7.31, -5.14]}}}, "rise_of_the_vacuum_level_over_the_held_atoms'_potential": {"r²SCAN+rVV10": 1.2, "RPBE": 1.2, "rev-vdW-DF2": 1.3, "HSE06": 1.28}}, "other_structures": {"others_that_r²SCAN+rVV10_relaxed_to_within_0.01_to_0.2_eV_a_cell": 2, "some_with_other_sites_or_bonds (which needn't be the next lowest)": [{"r²SCAN+rVV10_energy_above_this_one_eV_a_cell": 0.43, "added_atoms": "10 O bonded to 1 In and 1 P; 10 O bonded to 1 In and 1 P, with at least one of those over 0.6 Å above it; 2 O bonded to 2 In and 1 P; 2 O bonded to 2 P, with at least one of those over 0.6 Å above it. Broken bonds of the surface's own: 24. New ones: 1."}]}, "structure": {"about": "Relaxed in r²SCAN+rVV10, in Cartesian Å, and without its 32 deepest atoms.", "cell": [[12.486, 0.0, 0.0], [0.0, 11.772, 0.0], [0.0, 0.0, 28.0]], "added": ["O 10.35 0.08 13.58", "O 10.35 5.97 13.58", "O 10.85 9.35 13.13", "O 10.85 3.47 13.13", "O 8.61 10.28 12.61", "O 8.61 4.40 12.61", "O 0.32 6.91 11.89", "O 0.32 1.02 11.89", "O 6.59 6.38 11.80", "O 6.59 0.49 11.80", "O 0.88 9.37 11.47", "O 0.88 3.49 11.47", "O 6.37 2.99 11.41", "O 6.37 8.87 11.41", "O 10.56 11.09 11.26", "O 10.56 5.21 11.26", "O 8.62 7.72 11.07", "O 8.62 1.84 11.07", "O 11.38 8.16 10.38", "O 11.38 2.28 10.38", "O 1.31 7.58 9.70", "O 1.31 1.69 9.70", "O 6.74 7.28 9.49", "O 6.74 1.40 9.49"], "others": ["P 10.08 10.62 12.70", "P 10.09 4.73 12.69", "In 10.32 7.55 12.25", "In 10.32 1.66 12.25", "P 7.06 7.58 10.97", "P 7.06 1.69 10.97", "In 7.43 10.59 10.95", "In 7.43 4.70 10.95", "P 0.43 8.06 10.85", "P 0.43 2.18 10.85", "In 0.08 11.11 10.62", "In 0.08 5.23 10.62", "P 4.21 10.34 8.77", "P 4.21 4.46 8.77", "P 8.26 4.34 8.58", "P 8.26 10.22 8.58", "In 10.45 3.05 8.47", "In 10.45 8.94 8.47", "P 0.07 10.35 8.27", "P 0.07 4.46 8.27", "In 2.22 8.91 8.23", "In 2.22 3.03 8.23", "In 6.13 8.81 8.16", "In 6.13 2.92 8.16", "In 4.16 11.58 6.54", "In 4.16 5.69 6.54", "In 8.30 11.75 6.50", "In 8.30 5.87 6.50"]}, "run_times": ["r²SCAN+rVV10 relaxation of the starting surface in our DFT code, with other functionals' single points (60 atoms): 1,436 s on 16 vCPUs (AMD EPYC 9755).", "r²SCAN+rVV10 relaxations of a gas in our DFT code, with other functionals' single points, 7 runs (1 to 3 atoms): 29 to 1,389 s each on 8 vCPUs (AMD EPYC, Intel Xeon).", "relaxations with the treatment undone, on the learned potential PET-MAD-S (1.6): 32 s on 16 vCPUs (AMD EPYC).", "r²SCAN+rVV10 relaxations of the surfaces that products leave behind, in our DFT code, with other functionals' single points, 2 runs (59 to 83 atoms): 3,367 to 12,854 s each on 16 vCPUs (AMD EPYC).", "HSE06 single points in our DFT code, from r²SCAN+rVV10's states (59 atoms): 3,872 s on 32 vCPUs (AMD EPYC 9755).", "basin hopping on the learned potentials PET-MAD-XS and PET-MAD-S (1.6), 3 runs (84 atoms): 1,597 to 3,214 s each on 16 vCPUs (AMD EPYC, Intel Xeon).", "random changes to structures, with no calculation: 7 s on 4 vCPUs (AMD EPYC).", "relaxations with a learned potential, and not DFT, 8 runs (84 atoms): 1 to 35 s each on one shared H100.", "r²SCAN+rVV10 relaxations of a coverage's candidates in our DFT code, with other functionals' single points, 2 runs (84 atoms): 2,507 to 9,231 s each on 16 vCPUs (Intel Xeon, Intel Xeon Platinum 8488C).", "HSE06 single points in our DFT code, from r²SCAN+rVV10's states (84 atoms): 162 s on one H100."]}